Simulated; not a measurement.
{"formula": "PtSeS", "space_group": "P3m1", "property": "core-level shift in X-ray photoemission", "of": {"line": "Se 3d", "reference": "2H-NbSe₂, in space group 194"}, "method": {"name": "r²SCAN without spin–orbit coupling, with a core electron taken out of one atom in a supercell of 54 atoms, and the valence electrons relaxed (ΔSCF). Our own script subtracts the reference crystal's result", "program": "VASP 6.6.1, with our DFT code and pydefect 0.10.1 for a charged supercell's images", "known_error": "In our tests on 31 lines of mostly covalent crystals with a gap and no oxygen or halogen, it missed the measured shifts by 0.3 eV on average, usually too high, and by about 0.9 in diamond, AlN and ZnS, while in ionic oxides most shifts were about 1 eV too high."}, "notes": ["The hole leaves the supercell charged. The screening part includes a correction of +0.11 eV for its periodic images, with the electrons' permittivity of 13.7 to 21.4 that our DFT code gives in r²SCAN.", "Counted from the valence band's top, as the known error's measurements of such crystals are too, a shift tells as much of that top as of the atom's charge. Counted from the Fermi level, as most spectra are, the line would lie higher by up to that top's real distance from the conduction band. The top is r²SCAN's, whose error differs between kinds of state, so a small shift between two crystals with unlike tops may be the functional's.", "A positive shift is a higher binding energy than the reference's. The initial-state part is from the level's depth in the ground state, and the screening part is positive where the hole is screened less well than in the reference. Satellites, vibrations and surfaces are left out.", "The level's depth is from the crystal's own cell, and the screening part from two runs of the supercell with the same settings, with the hole and without. There the hole's atom is a species of its own, and the others may have softer PAW files.", "The reference was calculated at its measured structure."], "caution": "The crystal's structure or ground state is in some doubt; see the notes after the results.", "structure": {"cell": {"a": 3.641, "c": 5.179}, "sites": [["Pt", "1a", 0, 0, 0], ["Se", "1b", "1/3", "2/3", 0.256], ["S", "1c", "2/3", "1/3", 0.7678]], "relaxed_in": "r²SCAN+rVV10", "starting_structure": "a calculated one from the Materials Project"}, "values": {"binding_energy_from_the_valence_band_top_eV": 54.43, "binding_energy_shift_eV": 1.33, "initial_state_part_eV": 1.32, "screening_part_eV": 0.01, "counted_from": "the valence band's top", "reference_counted_from": "the Fermi level"}, "ground_state": {"method": "r²SCAN+rVV10", "program": "our DFT code", "energy_above_hull_meV_per_atom": 11, "magnetic_order": "none"}, "notes_on_the_results": {"notes": ["The remaining notes are on the crystal's structure and ground state.", "In r²SCAN+rVV10, a gap as narrow as this crystal's is often half the real one, or less."]}, "run_times": {"this_property": ["Our DFT code, r²SCAN DFPT permittivity and Born charges with their ground state (3 atoms, 700 k-points, further k-points of its own for the field's response): 45 s on 4 vCPUs (AMD EPYC).", "pydefect, image-charge correction: 2 s on 4 vCPUs (AMD EPYC).", "Its runs, timed or not, include those on its reference."]}}